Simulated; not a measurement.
{"step": "CH3CH2OH* → CH3CHOH* + H*", "covered_by": "O*, 10 in the cell, or 9.8 a nm²", "face": "Ru(0001)", "about": "Part of a network of reactions for the thermal atomic layer deposition of Ru on itself. The slab was cut from the crystal at rev-vdW-DF2's lattice (a = 2.711, c = 4.276 Å), and is 6.4 Å thick, with its lowest 50% of atoms held. In rev-vdW-DF2's tests of this slab with Cl, CO and an adatom, a finer k-mesh than the energies' moved an energy of adsorption by up to 0.01 eV (0.5%), a wider cell (where the site was the same) by 0.01 eV (0.6%), and more held layers by 0.07 eV (3.3%), where the percentages are of those energies' mean size.", "method": "Plane-wave PAW DFT in our DFT code. rev-vdW-DF2 made the structures and vibrations, from starts that learned potentials proposed, and r²SCAN+rVV10, optB88-vdW and RPBE are single points on those structures. optB88-vdW is close kin to rev-vdW-DF2, so their agreement shows little. RPBE has no dispersion, so it binds large fragments too weakly, to the slab and to each other. A star marks what is adsorbed. Energies are electronic, with no zero-point energy unless they say so. PET-MAD ran with D3 dispersion. The slab is Ru64, with its lowest 32 atoms held, in a cell of 1.02 nm² by 25 Å, with a dipole correction. Its k-mesh is 2×2 shifted for structures and 3×3 shifted for energies, which are extrapolated from a Gaussian smearing of 0.2 eV. Each energy had a search for lower electronic states. rev-vdW-DF2's also tested for a magnet, and the other methods have spin only where it found one. In a bond or a structure the slab's atoms are marked (s) and the layer's (l), and z is from the slab's highest atom under the layer alone. Atoms count as bonded within 1.22 times the sum of their covalent radii plus 0.1 Å, and hollows of different stacking aren't told apart. Wavenumbers are with the slab held still, so by the reduced mass the stretch of a bond to one of its atoms is too low, by up to about half where that atom is much the lighter. The layer is held still too, so the stretch of a heavy atom's bond to one of its light atoms can be several times too low. The layer's copies are spectators, and whatever the equation names is added to them. Every structure has that same count, which stay whole on the slab but are arranged anew, and its energy is taken against the layer alone, as its own search arranged it, which needn't be the lowest way. What is added can squeeze the spectators into the rest of a small cell, which can cost more than on a wide face at this coverage. Only a metal atom that is added, bare or in a complex, may bond to spectators, and not if one of its ligands is their like. Any other bond to one counts as another species, and so as another step. Whether such a layer would form, or last at a process's temperature, isn't tested here. Each reactant and product is at its lowest found, in a cell of its own with the whole layer.", "the_layer_alone_in_rev-vdW-DF2": {"copies_by_their_bonds": {"O to 3 Ru": 10}}, "search": "The learned potential PET-MAD began 18 scans and 40 guesses with the bonds half made, tried tops in 112 further arrangements of the spectators, and refined the lowest. DFT tried 3 of its lowest paths, and a lower one may exist. Moves between sites, of the spectators too, are taken to be faster than the step.", "known_errors": ["Against 15 barriers of small molecules on Ru, Rh, Ir and NiAl, derived from measurements (three are those of functionals that match molecular beams, one of them RPBE), the mean absolute error was 0.41 eV (46% of the mean size) in rev-vdW-DF2, 0.50 (55%) in r²SCAN+rVV10, 0.35 (39%) in optB88-vdW and 0.16 (18%) in RPBE. On average rev-vdW-DF2 put the 7 from the gas 0.56 eV (77%) too low, the 5 splittings on the surface 0.29 eV (31%) too low and the 3 recombinations 0.28 eV (22%) too high. In rev-vdW-DF2, 29 differences between them of over 0.2 eV (0.87 on average) were 58% off, and 86% had the right sign. So rev-vdW-DF2 missed our pass mark (0.2 eV and 25%, with differences under 50% off and 85% right in sign). RPBE met it. Trends between faces are barely tested. No measured case had a halogen, a precursor or a large ligand, or was on Mo or a silicide.", "That check is of clean faces. Among spectators only two values were checked, water's binding among O on Ru and CO's barrier to burning among O on Rh (with 0.44 of a layer, against the measured 0.5), and the mean absolute error was 0.18 eV (20% of the mean size) in rev-vdW-DF2, 0.33 (37%) in r²SCAN+rVV10, 0.18 (21%) in optB88-vdW and 0.27 (30%) in RPBE. These are too few for a pass.", "A lower arrangement may exist. A fragment that is no step's reactant has seldom had such a start.", "Of 161 random states and tops on covered faces, a search twice as long from another seed found one lower by over 0.1 eV for 29 (18%), by 1.12 eV at most, and only a higher one for 25. It found one for 1 of the 2 that had none.", "In 14 random cases with no spin in the narrower cells, VASP's r²SCAN+rVV10 gave the saddles' heights over their two ends within 0.008 eV of this program's on average (1.0% of their mean size), and 0.04 eV at worst."], "outcome": "The top is a saddle that was converged on DFT's forces, with a negative curvature along its mode. DFT relaxations from its two sides gave the structures before and after it. Those could stop at 0.05 eV/Å, so either may be a shelf and no true minimum.", "top_above_the_reactants_eV": {"covered": {"r²SCAN+rVV10": 1.27, "optB88-vdW": 1.3, "RPBE": 1.39}, "clean": {"rev-vdW-DF2": 0.63, "r²SCAN+rVV10": 0.63, "optB88-vdW": 0.75, "RPBE": 0.83}}, "top_above_the_free_molecule_eV": {"covered": {"r²SCAN+rVV10": -0.15, "optB88-vdW": 0.05, "RPBE": 1.17, "signs": "differ"}, "clean": {"rev-vdW-DF2": -0.2, "r²SCAN+rVV10": -0.39, "optB88-vdW": -0.12, "RPBE": 0.8}}, "top_above_the_products_eV": {"covered": {"r²SCAN+rVV10": 0.52, "optB88-vdW": 0.4, "RPBE": 0.28}, "clean": {"rev-vdW-DF2": 0.86, "r²SCAN+rVV10": 0.94, "optB88-vdW": 0.82, "RPBE": 0.73}}, "reaction_energy_eV": {"covered": {"rev-vdW-DF2": 0.78, "r²SCAN+rVV10": 0.75, "optB88-vdW": 0.9, "RPBE": 1.1, "range": "0.35 eV, 40% of their mean size (0.15 eV without RPBE)", "signs": "agree"}, "clean": {"rev-vdW-DF2": -0.22, "r²SCAN+rVV10": -0.31, "optB88-vdW": -0.07, "RPBE": 0.09}}, "rise_of_the_top_from_the_clean_face_eV": {"optB88-vdW": 0.17, "RPBE": 0.37, "signs": "agree"}, "rates": {"about": "By transition-state theory, at kT/h over the highest in free energy of the top and the two sides, with no tunnelling, diffusion or count of equivalent paths. Where two fragments meet, a constant is per site, and is to be multiplied by both coverages. The adsorbate's atoms vibrate harmonically on a rigid slab, with imaginary modes and those under 50 cm⁻¹ raised to that, which understates the entropy of what is loosely bound. They leave out the layer's own vibrations and the entropy of its arrangements.", "°C": [200, 300, 400], "forward": {"rev-vdW-DF2_zero_point_change_to_the_top_eV": -0.18, "rev-vdW-DF2_prefactor_over_the_top_at_300_°C_per_s": "5.7e+12", "log10_rate_constant_per_s": {"rev-vdW-DF2": [1.8, 3.8, 5.2], "r²SCAN+rVV10": [1.1, 3.2, 4.7], "optB88-vdW": [0.8, 3.0, 4.5], "RPBE": [-0.1, 2.2, 3.8], "range": [1.9, 1.6, 1.4], "range_without_RPBE": [1.0, 0.8, 0.7]}}, "backward": {"rev-vdW-DF2_zero_point_change_to_the_top_eV": -0.04, "rev-vdW-DF2_prefactor_over_the_top_at_300_°C_per_s": "6.9e+13", "log10_rate_constant_per_s": {"rev-vdW-DF2": [9.7, 10.5, 11.1], "r²SCAN+rVV10": [8.7, 9.6, 10.3], "optB88-vdW": [10.0, 10.7, 11.3], "RPBE": [11.2, 11.7, 12.1], "range": [2.5, 2.1, 1.8], "range_without_RPBE": [1.3, 1.1, 1.0]}}, "from_the_gas": {"about": "Of an ideal gas that is trapped at every collision, and then either leaves or takes this step, on 15 sites a nm². It assumes a free way to where the path begins, which may be a ready hole in the layer, so the real chance may be orders of magnitude lower.", "collisions_per_site_and_s_at_10_Pa": [12000.0, 11000.0, 10000.0], "log10_chance_per_collision_if_the_way_in_is_free": {"rev-vdW-DF2": [-3.5, -3.5, -3.4], "r²SCAN+rVV10": [-1.5, -1.8, -2.0], "optB88-vdW": [-3.6, -3.6, -3.5], "RPBE": [-15.6, -13.4, -11.9], "range": [14.1, 11.6, 9.9], "range_without_RPBE": [2.1, 1.8, 1.5]}}}, "in_rev-vdW-DF2": {"apart": {"CH3CH2OH*": "O to 1 Ru", "CH3CHOH*": "C to 1 Ru; O to 1 Ru", "H*": "H to 3 Ru"}, "along_the_path": {"before": {"eV_against_the_top_on_the_structures_mesh": -0.73, "parting_C5–H7_Å": 1.19, "bonded": "H to 1 Ru"}, "top": {"eV_against_the_top_on_the_structures_mesh": 0.0, "parting_C5–H7_Å": 1.79, "bonded": "C to 1 Ru; H to 1 Ru"}, "after": {"eV_against_the_top_on_the_structures_mesh": -0.14, "parting_C5–H7_Å": 2.31, "bonded": "C to 1 Ru; H to 3 Ru"}}, "at_the_top": {"bonds_to_the_slab_Å": {"C5–Ru(s)": [2.49], "H7–Ru(s)": [1.7]}, "own_bonds_Å": {"C1–H2": 1.1, "C1–H3": 1.1, "C1–H4": 1.1, "C1–C5": 1.51, "C5–H6": 1.1, "C5–O8": 1.37, "O8–H9": 0.98}, "bader_charge_e": 0.11, "bader_charges_e": {"C1": 0.01, "H2": 0.02, "H3": 0.03, "H4": 0.06, "C5": 0.46, "H6": 0.1, "H7": -0.1, "O8": -1.06, "H9": 0.58}, "work_function_eV": {"the_layer_alone": 6.38, "with_it": 5.5}, "wavenumbers_cm-1": "700i 65 83 108 148 226 259 374 445 526 583 857 913 1013 1073 1132 1277 1351 1369 1427 1435 1653 2926 2982 3026 3048 3546", "to_the_nearest_spectators_Å": ["H9–O(l) 2.23", "H4–O(l) 2.27", "H6–O(l) 2.43"], "structure_Å": "C1 0.00 0.00 3.27; H2 -0.69 -0.86 3.22; H3 0.01 0.37 4.31; H4 1.01 -0.34 3.02; C5 -0.44 1.14 2.39; H6 0.27 1.98 2.34; H7 -0.41 -0.10 1.10; O8 -1.69 1.62 2.65; H9 -2.31 0.87 2.82; Ru(s) -0.35 1.11 -0.10; O(l) -3.00 -0.47 1.17; O(l) 2.30 -0.42 1.15; O(l) 2.38 2.67 1.35"}}, "doubts": ["The barrier to getting through the layer from the gas has no estimate here, and may be what limits this step."], "run_times": ["a search for a fragment's layers with the learned potential PET-MAD (82 atoms): 707 s on 16 vCPUs (AMD EPYC).", "anneals by molecular dynamics, and relaxations with a learned potential, and not DFT (74 atoms): 107 s on one shared H100.", "relaxations with a learned potential, and not DFT (74 atoms): 1 s on one shared H100.", "rev-vdW-DF2 relaxation of a slab in our DFT code, 4 runs (74 atoms): 36 to 42 s each on 16 vCPUs (AMD EPYC).", "rev-vdW-DF2 single point on a slab in our DFT code, with a search for lower electronic states, 4 runs (74 to 83 atoms): 19 to 413 s each on 16 vCPUs (AMD EPYC, Intel Xeon).", "a search for a fragment's poses with the learned potential PET-MAD (73 atoms): 153 s on 16 vCPUs (AMD EPYC).", "a search for a step's saddles with the learned potential PET-MAD, 2 runs (73 to 83 atoms): 851 to 1,221 s each on 16 vCPUs (AMD EPYC).", "a search for a fragment's poses among spectators with the learned potential PET-MAD (83 atoms): 362 s on 16 vCPUs (Intel Xeon).", "rev-vdW-DF2 search for a saddle and its ends in our DFT code, with the learned potential PET-MAD choosing the steps (83 atoms): 1,225 s on 16 vCPUs (Intel Xeon).", "r²SCAN+rVV10 single point on a slab in our DFT code, with a search for lower electronic states, 2 runs (74 to 83 atoms): 116 to 320 s each on 16 vCPUs (AMD EPYC).", "optB88-vdW single point on a slab in our DFT code, with a search for lower electronic states, 2 runs (74 to 83 atoms): 38 to 89 s each on 16 vCPUs (AMD EPYC, Intel Xeon).", "RPBE single point on a slab in our DFT code, with a search for lower electronic states, 2 runs (74 to 83 atoms): 33 to 45 s each on 16 vCPUs (AMD EPYC).", "rev-vdW-DF2 force constants of an adsorbate by finite differences in our DFT code, 2 runs (83 atoms): 532 to 681 s each on 16 vCPUs (AMD EPYC, Intel Xeon)."]}